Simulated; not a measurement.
{"formula": "Zr2Pd2Sn", "space_group": "P4/mbm", "property": "electric field gradients and quadrupole couplings", "method": {"name": "r²SCAN", "program": "our DFT code", "known_error": "In our tests on 74 crystals, 83 quadrupole couplings of various elements lay typically 10% from the measured ones, and within 25% four times in five, though small ones can be far off."}, "notes": ["The gradients are for atoms at rest. Vzz is the tensor's principal value of largest size. A coupling is the size of eQVzz/h, for the isotope's tabulated quadrupole moment Q (Stone, IAEA, INDC(NDS)-0833, 2021).", "Spin–orbit coupling is left out, which can move the gradients at and beside Sn. In our tests it moved some heavy elements' by next to nothing, and Bi's in Bi₂Se₃ by over half.", "The gradient at Pd is what is left of large parts that cancel. In our repeats of gradients over 0.3 × 10²¹ V/m² that passed our other checks, our DFT code's and VASP's sizes differed by over a quarter at 3 of 36 sites of Pd and 12 of 55 of Pt."], "caution": "Some of these results are doubtful; see the notes after them.", "values": {"sites": {"Zr": {"Vzz_1e21_V_per_m2": 7.2, "asymmetry": 0.78, "isotope": "91Zr", "quadrupole_coupling_size_MHz": 30.6, "highest_NQR_line_MHz": 8.39}, "Pd": {"Vzz_1e21_V_per_m2": -5.78, "asymmetry": 0.95, "Vzz_axis": "at right angles to c (towards a neighbouring Pd)", "isotope": "105Pd", "quadrupole_coupling_size_MHz": 92.2, "highest_NQR_line_MHz": 24.6}, "Sn": {"Vzz_1e21_V_per_m2": 8.67, "asymmetry": 0.0}}}, "structure": {"cell": {"a": 7.454, "c": 3.477}, "sites": [["Zr", "4g", 0.1708, 0.6708, 0], ["Pd", "4h", 0.3716, 0.8716, 0.5], ["Sn", "2b", 0, 0, 0.5]], "relaxed_in": "r²SCAN", "starting_structure": "a calculated one from the Alexandria database"}, "ground_state": {"method": "r²SCAN", "program": "our DFT code", "energy_above_hull_meV_per_atom": 64, "magnetic_order": "none"}, "notes_on_the_results": {"notes": ["By Löwdin's projections, Pd's d orbitals hold 9.21 electrons, and dxy + dx²−y² − (dxz + dyz)/2 − dz² is +0.03, with z along the axis of Vzz. These counts move charge from anions to cations, so they compare only between sites with like neighbours, and to about 0.03 electron. A positive imbalance makes Vzz more positive, but uneven p orbitals, which aren't counted, often outweigh it.", "At Zr and Sn, a coarser mesh of k-points may change the gradient by up to a quarter, or by 0.04 × 10²¹ V/m² where it is small.", "Where the asymmetry is near 1, Vzz's sign and axis say little.", "The remaining notes are on the crystal's structure and ground state.", "Another structure of this formula, one built by analogy in space group P4_2/mnm, lies 24 meV per atom below the crystal."]}, "run_times": {"this_property": ["Our DFT code, r²SCAN single point with electric field gradients (10 atoms, 2,106 k-points): 29 s on 16 vCPUs (Intel Xeon).", "Our DFT code, r²SCAN single point with electric field gradients (10 atoms, 980 k-points): 22 s on 4 vCPUs (AMD EPYC).", "Our DFT code, r²SCAN single point (10 atoms, 448 k-points): 24 s on 4 vCPUs (AMD EPYC).", "Together these used 11 vCPU-minutes."]}}